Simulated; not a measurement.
{"formula": "HfCoGa5", "space_group": "P4/mmm", "property": "Bader charges", "method": {"name": "r²SCAN, with Bader's analysis of the density", "program": "our DFT code", "known_error": "In our tests on over 100 crystals, our DFT code's and VASP's mean charges of an element differed by 0.01 e in the median, and by about 0.3 e at most, in perchlorates, where our DFT code's match a calculation with all the electrons."}, "notes": ["Sites are numbered by element in the order of the structure's list, and are given only where an element's atoms differ by 0.05 e or more.", "A Bader charge is not an oxidation state: in a salt it's usually smaller, and in an alloy it also counts how the atoms share the space.", "Our own script averages the atoms' charges, and gives any maximum of the density on a bond between two like atoms of a non-metal or metalloid to those atoms.", "Electrons between the atoms, as in an electride, count as an atom's unless the density has a maximum there.", "The values leave out spin–orbit coupling."], "values": {"mean_charges_e": {"Hf": 1.39, "Co": -0.55, "Ga": -0.17}, "charges_of_unlike_sites_e": {"Ga1": -0.5, "Ga2": -0.08}, "mean_basin_volumes_Å3": {"Hf": 14.4, "Co": 13.3, "Ga": 16.4}}, "structure": {"cell": {"a": 4.097, "c": 6.529}, "sites": [["Hf", "1a", 0, 0, 0], ["Co", "1b", 0, 0, 0.5], ["Ga", "1c", 0.5, 0.5, 0], ["Ga", "4i", 0, 0.5, 0.3035]], "relaxed_in": "r²SCAN", "starting_structure": "a calculated one from the Materials Project"}, "ground_state": {"method": "r²SCAN", "program": "our DFT code", "energy_above_hull_meV_per_atom": 0, "magnetic_order": "none"}, "run_times": {"this_property": ["Our DFT code, r²SCAN single point with Bader charges (7 atoms, 810 k-points): 25 s on 4 vCPUs (AMD EPYC)."]}}